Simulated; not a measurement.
{"formula": "MgSnO3", "space_group": "R-3", "property": "spin–orbit splittings at the band edges", "method": {"name": "r²SCAN with spin–orbit coupling", "program": "dft", "known_error": "In our tests on 11 semiconductors with no atom heavier than tellurium, r²SCAN's split-off energies were typically 5% under the measured ones (in Carrier and Wei, arXiv:cond-mat/0403409), while its gaps are usually too narrow, and its spin splittings have had only one test against measurement (Sakano et al., arXiv:1205.3005)."}, "notes": ["The bands, and so the gap, were made self-consistent with spin–orbit coupling, with no atom moved.", "The crystal has an inversion, which with time reversal keeps every level twofold, so no band's spins are split.", "Coordinates of k are in the reciprocal axes of the conventional cell.", "The remaining notes are on the crystal's structure and ground state.", "The gap in r²SCAN is typically 20 to 30% too narrow, by our tests."], "structure": {"cell": {"a": 5.265, "c": 14.102}, "sites": [["Mg", "6c", 0, 0, 0.1435], ["Sn", "6c", 0, 0, 0.3523], ["O", "18f", 0.0056, 0.3031, 0.2512]], "relaxed_in": "r²SCAN", "starting_structure": "a calculated one from the Materials Project"}, "values": {"r²SCAN_gap_without_the_coupling_eV": 3.53, "r²SCAN_gap_with_the_coupling_eV": 3.54, "valence_top_at": "near k = (0.36, −0.17, 0.11)", "conduction_bottom_at": "Γ", "valence_spin_splitting_meV": 0, "valence_spin_splitting_coefficient_α_eV_Å": 0, "conduction_spin_splitting_meV": 0, "conduction_spin_splitting_coefficient_α_eV_Å": 0}, "measured": ["Measured on MgSnO3 (phase not stated): optical gap 3.38 eV (film, direct allowed, spray-deposited from 1:1 Mg:Sn solution, annealed at 500 C, Tauc plot)."], "ground_state": {"method": "r²SCAN", "program": "dft", "energy_above_hull_meV_per_atom": 9, "magnetic_order": "none"}, "notes_on_the_results": {"notes": ["Without the coupling, neither edge is a threefold level that lies clear of the other bands, so no split-off energy is given."]}, "run_times": {"this_property": ["r²SCAN+SOC single point with band energies (10 atoms, 98 k-points, with a search for the band edges over many further k-points): 8 s on 16 vCPUs (AMD EPYC)."]}}